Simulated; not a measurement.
{"formula": "SnF4", "space_group": "I4/mmm", "property": "effective masses", "method": {"name": "r²SCAN+rVV10 without spin–orbit coupling or phonons, as the bare bands' conductivity masses, averaged over each edge's carriers at 300 K", "program": "The DFT code and BoltzTraP2 26.3.1"}, "notes": ["A carrier's mass is the harmonic mean over directions.", "The distance to the next band is the least at one k-point, among the states within 0.1 eV of the edge.", "Coordinates of k are in the reciprocal axes of the conventional cell.", "The remaining notes are on the crystal's structure and ground state.", "The gap of a halide in r²SCAN+rVV10 is typically 25 to 35% too narrow, by our tests."], "caution": "Some of these results are doubtful; see the notes after them.", "values": {"electron_mass_mₑ": 0.57, "electron_masses_by_direction_mₑ": {"in the ab plane": 0.53, "along c": 0.66}, "electron_density_of_states_mass_mₑ": 0.57, "effective_density_of_conduction_states_at_300_K_per_cm3": 1.1e+19, "conduction_bottom_at": "Γ", "distance_to_the_next_conduction_band_eV": "over 5", "hole_mass_mₑ": 3.8, "hole_masses_by_direction_mₑ": {"in the ab plane": 3.0, "along c": 8.3}, "hole_density_of_states_mass_mₑ": 8.8, "effective_density_of_valence_states_at_300_K_per_cm3": 6.5e+20, "valence_top_at": "zone-boundary point k = (0.5, 0.5, 0)", "distance_to_the_next_valence_band_eV": 0.0}, "structure": {"cell": {"a": 4.062, "c": 7.671}, "sites": [["Sn", "2a", 0, 0, 0], ["F", "4c", 0, 0.5, 0], ["F", "4e", 0, 0, 0.2462]], "relaxed_in": "r²SCAN+rVV10", "starting_structure": "a measured one from the Crystallography Open Database"}, "ground_state": {"method": "r²SCAN+rVV10", "program": "dft", "energy_above_hull_meV_per_atom": 0, "magnetic_order": "none"}, "notes_on_the_results": {"notes": ["Electrons, whose edge lies at Γ: 0.53 mₑ in the ab plane and 0.66 along c, with a harmonic mean of 0.57. Their density-of-states mass, with all bands and valleys, is 0.57 mₑ. At the edge's own wavevector, the next band lies 8.64 eV higher. Among the states within 0.1 eV of the edge, that vertical distance falls to about 8.37 eV.", "The remaining notes are on the crystal's structure and ground state.", "Learned potentials relaxed some other structures of this formula and put them higher, and DFT didn't calculate them, so one may still be lower."], "on_the_method": {"known_error": "We have no test on bands as narrow as its holes', whose masses depend strongly on the functional, and whose real carriers often hop as small polarons, while in our tests the electrons' masses of 12 semiconductors were 8% off HSE06's."}}, "run_times": {"this_property": ["r²SCAN+rVV10 single point with band energies, 5 runs (5 atoms, 128 k-points): from 4 s (bands at 288 k-points) to 13 s (bands at 320 k-points) on 4 vCPUs, summing to 36 s.", "BoltzTraP2, band interpolation and Boltzmann transport (5 atoms, 3 bands, 588 irreducible k-points): 9 s on 4 vCPUs (AMD EPYC).", "Together these used 3.0 vCPU-minutes."]}}